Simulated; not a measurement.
{"formula": "Mo2Ni9Zn", "space_group": "P4/mmm", "property": "relaxed structure and formation energy", "method": {"name": "r²SCAN", "program": "dft", "known_error": "On magnetic metals in our tests, it missed measured formation enthalpies by 0.08 eV per atom and volumes by 2% on average. Its competing phases and elements may have used any of our builds. Put on one zero, their energies agreed within 0.13 meV per atom in nine of ten, but about one magnetic run in fifty ended in another state."}, "notes": ["A learned potential took the relaxation's first steps, and DFT finished it. No distortion of lower symmetry was looked for, except any that an order of spins or orbitals brings, so the crystal may be unstable against one.", "The hull is built from a list of measured and predicted phases of these elements, in the same method. Most of those were relaxed by a learned potential and then loosely by DFT, which in a few left the potential's cell as it was.", "In our tests the cohesive energies of 22 transition metals missed by 0.4 eV per atom on average, and a compound carries its elements' errors in proportion.", "The states at the Fermi level are averaged over about 0.1 eV.", "A label such as Ni1 counts that element's sites, in the structure's order.", "The formation energy is relative to bcc Mo, ferromagnetic fcc Ni and hcp Zn.", "Our list of phases has no other structure of this formula, so none was compared."], "caution": "Some of these results are doubtful; see the notes after them.", "values": {"formation_energy_eV_per_atom": -0.02, "energy_above_hull_meV_per_atom": 68, "cohesive_energy_eV_per_atom": 4.57, "band_gap_eV": 0.0, "states_at_fermi_level_per_eV_per_atom": 0.96, "unenhanced_sommerfeld_coefficient_mJ_per_K2_per_mol_of_atoms": 2.26, "density_g_per_cm3": 9.53, "volume_Å3_per_atom": 11.41, "magnetic_order": "ferromagnetic", "kind_of_order_is_decided_in_this_method": false, "net_moment_μB_per_formula_unit": 1.97, "dimensions_of_bonding": 3, "is_polar": false, "nearest_neighbours_Å": {"Mo–Ni": 2.49, "Ni–Ni": 2.52, "Ni–Zn": 2.52}, "neighbours": {"Mo": "12 Ni (4 at 2.49, 4 at 2.53 and 4 at 2.58 Å) [cuboctahedron]", "Ni1": "8 Ni at 2.52 Å and 4 Zn at 2.53 Å [cuboctahedron]", "Ni2": "8 Ni at 2.53 Å and 4 Mo at 2.58 Å [cuboctahedron]", "Ni3": "4 Mo at 2.53 Å and 8 Ni at 2.53 Å [cuboctahedron]", "Ni4": "2 Mo at 2.49 Å, 8 Ni (2 at 2.52 and 6 at 2.53 Å) and 2 Zn at 2.52 Å [cuboctahedron]", "Zn": "12 Ni (8 at 2.52 and 4 at 2.53 Å) [cuboctahedron]"}, "shortest_distances_of_other_pairs_Å": {"Mo–Zn": 3.5, "Mo–Mo": 3.57, "Zn–Zn": 3.57}, "lowest_mixture_of_other_formulas": [{"formula": "MoNi6Zn", "space_group": "P4/mmm", "share_of_atoms": 0.667, "formation_energy_eV_per_atom": -0.106, "structure_is_from": "OQMD"}, {"formula": "MoNi3", "space_group": "Pmmn", "share_of_atoms": 0.333, "formation_energy_eV_per_atom": -0.054, "structure_is_from": "the Materials Project"}], "energy_above_that_mixture_meV_per_atom": 68}, "structure": {"cell": {"a": 3.573, "c": 10.723}, "sites": [["Mo", "2g", 0, 0, 0.3266], ["Ni", "1c", 0.5, 0.5, 0], ["Ni", "2e", 0, 0.5, 0.5], ["Ni", "2h", 0.5, 0.5, 0.3326], ["Ni", "4i", 0, 0.5, 0.1655], ["Zn", "1a", 0, 0, 0]], "relaxed_in": "r²SCAN", "before_relaxation": {"source": "a calculated one from the Alexandria database", "space_group": "P4/mmm", "cell": {"a": 3.615, "c": 10.848}, "sites": [["Mo", "2g", 0, 0, 0.3271], ["Ni", "1c", 0.5, 0.5, 0], ["Ni", "2e", 0, 0.5, 0.5], ["Ni", "2h", 0.5, 0.5, 0.3338], ["Ni", "4i", 0, 0.5, 0.1666], ["Zn", "1a", 0, 0, 0]]}}, "notes_on_the_results": {"notes": ["The magnetic order is undecided, since the lowest states are too close to rank with confidence. DFT often gives a metal weak moments that the real one lacks, so this one's may not be real."]}, "run_times": {"relaxation_and_ground_state": ["The learned potential PET-OMat, first guess at the structure, which DFT may not use (12 atoms): 11 s on 4 vCPUs (AMD EPYC).", "r²SCAN single point, 6 runs (12 atoms): from 17 s (256 k-points, light settings) to 68 s (256 k-points, spin-polarised, light settings) on 4 vCPUs (Intel Xeon), summing to 3.5 min.", "r²SCAN single point, 5 runs (spin-polarised): from 11 s (12 atoms, 600 k-points) to 75 s (24 atoms, 392 k-points) on 16 vCPUs, summing to 2.4 min.", "r²SCAN relaxation (12 atoms, 288 k-points, spin-polarised, 6 steps): 11 s on 16 vCPUs (AMD EPYC).", "r²SCAN single point (12 atoms, 256 k-points, spin-polarised, light settings): 15 min on 4 vCPUs (Intel Xeon).", "r²SCAN single point, 7 runs (24 atoms, 128 k-points, spin-polarised, light settings): 46 s to 4.4 min each on 16 vCPUs, summing to 18 min.", "r²SCAN single point with band energies (12 atoms, 784 k-points, bands at 170 k-points, spin-polarised): 20 s on 16 vCPUs (AMD EPYC).", "Together these used 6.7 vCPU-hours."]}}